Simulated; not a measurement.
{"subject": "Diffusion of one Cu adatom on two layers of pseudomorphic Cu on Ru(0001)", "series": ["Adatoms on two layers of pseudomorphic Cu on Ru(0001), in which the adatom changes", "Cu adatoms on Ru(0001), with a pseudomorphic cap beneath them, in which the cap changes"], "substrate": "The cell has Cu₃₂Ru₄₈ and one adatom, in 10.79 × 10.79 Å at 60°, and is 24.0 Å high. It was cut from the hcp crystal (a = 2.697 Å in r²SCAN+rVV10, and r²SCAN+rVV10's c/a of 1.577), with close-packed rows along x, and its lowest 32 atoms are held. The added element's arrangement is a chosen model, begun on the sites that continue the metal's own stacking, and wasn't compared with others, such as mixed, clustered or misfitted ones. The clean slab was relaxed in each semilocal method, also from one random shake, which found nothing lower by over 0.02 eV. No other reconstruction was tried, whatever the real face does.", "method": {"r²SCAN+rVV10": "Plane-wave PAW in the DFT code, with a cutoff of 450 eV (the middle of a smooth one), 3 × 3 k-points centred on Γ, Gaussian smearing of 0.15 eV extrapolated to zero, and a dipole correction. Sites and saddles were run without spin, unless a test of each found a lower magnetic state. Each site and saddle is converged to 0.03 eV/Å on DFT's own forces, and each saddle's DFT curvature along its path is negative or nearly zero, unless a doubt says otherwise. Forces had an SCF tolerance of 1e-6 eV an atom, which is looser than the default. Each energy had the default, and the program's search for lower electronic states.", "PBEsol": "Converged in the same way at its own lattice constant (-0.2%), with a cutoff of 420 eV. Its points began at r²SCAN+rVV10's, and it had no search of its own for other sites or paths.", "RPBE": "Converged in the same way at its own lattice constant (+1.4%), with a cutoff of 420 eV. Its points began at r²SCAN+rVV10's, and it had no search of its own for other sites or paths.", "search": "The learned potential PET-MAD-S v1.6.0, corrected to this case's 17 r²SCAN+rVV10 points, proposed the structures. From 6 unlike places it found 3 sites and traced 2 paths between sites, and 6 exchanges with one surface atom, of which DFT followed the lowest if it came within about 0.6 eV of the hops. Every energy here is DFT's, but which sites a saddle joins, and the stability of each point in other directions, rest on that corrected potential.", "left_out": "The energies have no zero-point or thermal part, and no spin–orbit coupling. The cell is neutral, and the surface has no defects but those named."}, "known_errors": ["No measurement on a strained, capped, alloyed or partly covered metal was compared. Against 87 measured barriers on flat faces, mostly of metals, r²SCAN+rVV10's median error is 26% (0.08 eV), more often too high than too low, which misses our mark of 20%. Between cases that share an adatom or a substrate and differ by over 0.1 eV, it has the right order in 169 of 186 pairs, with a mean error of 47% of the mean difference. The measurements have errors too, and those of different laboratories sometimes differ severalfold. On the 67 that all three have, the median errors are 25% in r²SCAN+rVV10, 26% in PBEsol and 19% in RPBE.", "Against 26 measured adsorption energies of metal atoms, nearly all on metals, r²SCAN+rVV10's median error is 26% (0.53 eV; always guessing the measured median gives 15%), and it binds too strongly in 21. That misses our mark of 10%.", "A harder search from other starts, begun on another potential, was made for 24 random cases of this sort. It changed none of 31 barriers by over 0.03 eV, and 2 more had a value in only one of the searches. Rearranged structures are only met by chance, and it met one over 0.1 eV below the usual search's lowest in 1 of those cases. In one its lowest site was 1.6 eV (20%) higher.", "In 15 random cases on flat metals, two more layers with a finer k-mesh and more vacuum changed barriers by a mean of 0.01 eV (2% of their mean size) and at most 0.03 eV, and adsorption energies by a mean of 0.04 eV (1% or less of their mean size) and at most 0.14 eV. In 1 case the larger cell gave no barrier. In one more the two cells' lowest sites were unlike structures, 2.8 eV apart.", "In 11 random cases on flat metals, a wider cell changed barriers by a mean of 0.01 eV (3% of their mean size) and at most 0.07 eV, and adsorption energies by a mean of 0.04 eV (1% of their mean size) and at most 0.11 eV. In one more the two cells' lowest sites were unlike structures, 1.1 eV apart."], "meanings": "An adsorption energy is from the clean slab and the free atom, and is negative where the atom binds. A barrier for hopping is the highest saddle on the lowest route that was found from the adatom's lowest site to a copy of it, less that site's energy. A structure counts as rearranged, and not as a site, if an atom of the slab has left its place, or if the adatom lies over 2 Å below where it would touch the slab from above (by covalent radii). In an exchange the adatom takes a surface atom's place, and that atom becomes the adatom. Its barrier also counts from the lowest site.", "energies_eV": {"barrier for hopping, in the easiest direction": {"r²SCAN+rVV10": 0.036, "PBEsol": 0.04, "RPBE": 0.054}, "barrier for exchange with a surface atom": {"r²SCAN+rVV10": 0.407, "PBEsol": 0.452, "RPBE": 0.808}, "adsorption energy": {"r²SCAN+rVV10": -3.109, "PBEsol": -3.062, "RPBE": -2.268}}, "agreement_between_methods": ["The barrier for hopping spans 0.018 eV among these 3 methods, or 42% of their mean size.", "The adsorption energy spans 0.841 eV among these 3 methods, or 30% of their mean size.", "Of the easiest hop and exchange, the easiest hop is lower in r²SCAN+rVV10, PBEsol and RPBE.", "They agree on the sign of each energy that more than one of them gives."], "rates_per_second": {"about": "At 25, 100, 250 and 400 °C, for crossing one copy of that saddle from the site that its barrier counts from, by transition-state theory with no tunnelling or recrossing. Every method takes r²SCAN+rVV10's prefactors, which treat the adatom alone, on a held slab, as a quantum harmonic oscillator. The prefactors haven't been checked against measurements, and an error of 0.1 eV in a barrier changes a rate 49-fold at 25 °C and 5.6-fold at 400 °C.", "hopping, in the easiest direction": {"prefactor": "2.3e12, 2.3e12, 2.3e12, 2.3e12 (from vibrations of 3.1, 3.1 and 5.3 THz at the site, and 4.3 and 5.2 THz across the saddle)", "note": "The barrier is under 3 kT from 25 °C in r²SCAN+rVV10, PBEsol and RPBE. The motion is then no longer by separate hops, and the rate is only a scale.", "r²SCAN+rVV10": "5.6e11, 7.4e11, 1.0e12, 1.2e12", "PBEsol": "4.8e11, 6.6e11, 9.4e11, 1.1e12", "RPBE": "2.8e11, 4.3e11, 6.9e11, 9.0e11", "fastest_over_slowest": "2, 1.8, 1.5, 1.4"}, "exchange with a surface atom": {"prefactor": "2.3e12, 2.3e12, 2.3e12, 2.3e12 (assumed to be that for hopping in the easiest direction, so these rates may be tenfold off or more)", "r²SCAN+rVV10": "3.0e5, 7.3e6, 2.7e8, 2.0e9", "PBEsol": "5.2e4, 1.8e6, 1.0e8, 9.4e8", "RPBE": "5.0e-2, 2.8e1, 3.7e4, 2.0e6", "fastest_over_slowest": "6.0e6, 2.6e5, 7.3e3, 1.0e3"}}, "routes_in_r²SCAN+rVV10": {"barrier for hopping, in the easiest direction": "Routes of this height span the whole plane. On the corrected potential one of them has 4 moves, of 0.7, 0.8, 0.8 and 0.7 Å, and advances by (-2.7, 0.0) Å.", "barrier for exchange with a surface atom": "On the corrected potential the Cu atom that is pushed out ends 3.1 Å from where the adatom was."}, "sites_and_saddles_in_r²SCAN+rVV10": {"lowest site": {"place": "an fcc hollow (above no atom of the second layer)", "nearest_neighbours_A": "3 Cu at 2.35", "height_over_the_clean_slab's_outermost_atom_A": 1.7, "most_displaced_atom_of_the_slab": "Cu, by 0.08 Å", "adatom's_Bader_charge_e": -0.04, "adatom's_Hirshfeld_moment_muB": 0.0, "change_in_the_work_function_eV": -0.14, "atoms_around_the_adatom_A": "Cu 0.00 0.00 0.00; Cu -1.41 -0.81 -1.69; Cu 0.00 1.63 -1.69; Cu 1.41 -0.81 -1.69; Cu 0.00 -3.08 -1.68; Cu -2.67 1.54 -1.68; Cu 2.67 1.54 -1.68; Cu 0.00 -1.55 -3.63; Cu -1.34 0.78 -3.63; Cu 1.34 0.78 -3.63"}, "saddle of the hop": {"energy_over_the_lowest_site_eV": 0.036, "place": "0.2 Å from a bridge", "nearest_neighbours_A": "2 Cu at 2.30, 1 Cu at 2.52", "height_over_the_clean_slab's_outermost_atom_A": 1.63, "most_displaced_atom_of_the_slab": "Cu, by 0.22 Å", "adatom's_Bader_charge_e": -0.04, "adatom's_Hirshfeld_moment_muB": 0.0, "change_in_the_work_function_eV": -0.11, "adatom's_rough_share_of_the_motion_along_the_path": 0.82, "atoms_around_the_adatom_A": "Cu 0.00 0.00 0.00; Cu -1.57 0.25 -1.66; Cu 1.57 0.25 -1.66; Cu 0.00 -1.99 -1.55; Cu 0.00 2.38 -1.56; Cu 0.00 -0.50 -3.54; Cu -2.72 -2.11 -1.62; Cu 2.72 -2.11 -1.62; Cu -2.72 2.59 -1.63; Cu 2.72 2.59 -1.63"}, "saddle of the exchange": {"energy_over_the_lowest_site_eV": 0.407, "nearest_neighbours_A": "3 Cu at 2.20", "height_over_the_clean_slab's_outermost_atom_A": 0.56, "most_displaced_atom_of_the_slab": "Cu, by 0.58 Å", "adatom's_Bader_charge_e": -0.03, "adatom's_Hirshfeld_moment_muB": 0.0, "change_in_the_work_function_eV": 0.09, "adatom's_rough_share_of_the_motion_along_the_path": 0.8, "atoms_around_the_adatom_A": "Cu 0.00 0.00 0.00; Cu -1.84 -1.08 -0.54; Cu 1.86 -1.04 -0.54; Cu -0.02 2.13 -0.54; Cu 0.01 -1.49 -2.37; Cu -1.30 0.75 -2.37; Cu 1.30 0.76 -2.37; Cu 0.01 -3.06 -0.50; Cu -2.65 1.54 -0.50; Cu 2.66 1.54 -0.50; Cu -2.81 -1.62 -2.54; Cu 2.82 -1.62 -2.55; Cu 0.00 3.26 -2.55"}, "other site 1": {"energy_over_the_lowest_site_eV": 0.016, "place": "an hcp hollow (above an atom of the second layer)", "nearest_neighbours_A": "3 Cu at 2.35", "height_over_the_clean_slab's_outermost_atom_A": 1.7, "most_displaced_atom_of_the_slab": "Cu, by 0.09 Å", "adatom's_Bader_charge_e": -0.04, "adatom's_Hirshfeld_moment_muB": 0.0, "change_in_the_work_function_eV": -0.13, "atoms_around_the_adatom_A": "Cu 0.00 0.00 0.00; Cu 1.42 0.82 -1.68; Cu -1.43 0.81 -1.68; Cu -0.01 -1.64 -1.68; Cu 0.00 3.08 -1.67; Cu 2.67 -1.55 -1.67; Cu -2.68 -1.55 -1.68; Cu 0.00 0.00 -3.61"}}, "clean_surface": {"work_function_eV": {"r²SCAN+rVV10": 4.55, "PBEsol": 4.61, "RPBE": 4.32}, "top_layer's_d_band_centre_from_the_Fermi_level_eV": {"r²SCAN+rVV10": {"Cu": -2.33}}}, "free_atom": {"moment_muB": {"r²SCAN+rVV10": 1.0, "PBEsol": 1.0, "RPBE": 1.0}}, "run_times": ["r²SCAN+rVV10 relaxation of a bulk metal in the DFT code (2 atoms): 12 s on 8 vCPUs (AMD EPYC).", "r²SCAN+rVV10 relaxation of a clean slab (80 atoms): 425 s on 16 vCPUs (AMD EPYC).", "search for sites and paths on the learned potential PET-MAD-S v1.6.0 (81 atoms): 252 s on 8 vCPUs (AMD EPYC).", "r²SCAN+rVV10 single points that steer the search in the DFT code, 3 runs (81 atoms): 133 to 178 s each on 16 vCPUs (AMD EPYC).", "search for sites and paths on the learned potential PET-MAD-S v1.6.0, corrected to the DFT points so far, 5 runs (81 atoms): 255 to 380 s each on 8 vCPUs (AMD EPYC).", "r²SCAN+rVV10 points that settle a minimum, and its search for lower states, in the DFT code, 3 runs (81 atoms): 474 to 692 s each on 16 vCPUs (AMD EPYC).", "r²SCAN+rVV10 points that settle a saddle, and its search for lower states, in the DFT code, 2 runs (81 atoms): 557 to 598 s each on 16 vCPUs (AMD EPYC).", "r²SCAN+rVV10 single point of a clean slab, with the search for lower states, in the DFT code (80 atoms): 428 s on 16 vCPUs (AMD EPYC).", "r²SCAN+rVV10 states of a free atom in the DFT code (1 atoms): 31 s on 8 vCPUs (AMD EPYC).", "r²SCAN+rVV10 single points for the adatom's vibrations in the DFT code, 2 runs (81 atoms): 230 to 232 s each on 16 vCPUs (AMD EPYC).", "PBEsol relaxation of a bulk metal in the DFT code (2 atoms): 8 s on 8 vCPUs (AMD EPYC).", "PBEsol relaxation of a clean slab, 2 runs (80 atoms): 28 to 261 s each on 16 vCPUs (AMD EPYC).", "PBEsol single point of a clean slab, with the search for lower states, in the DFT code (80 atoms): 261 s on 16 vCPUs (AMD EPYC).", "PBEsol states of a free atom in the DFT code (1 atoms): 11 s on 8 vCPUs (AMD EPYC).", "PBEsol points that settle a minimum, and its search for lower states, in the DFT code, 3 runs (81 atoms): 231 to 245 s each on 16 vCPUs (AMD EPYC).", "PBEsol points that settle a saddle, and its search for lower states, in the DFT code, 2 runs (81 atoms): 251 to 376 s each on 16 vCPUs (AMD EPYC).", "RPBE relaxation of a bulk metal in the DFT code (2 atoms): 8 s on 8 vCPUs (AMD EPYC).", "RPBE relaxation of a clean slab, 2 runs (80 atoms): 28 to 328 s each on 16 vCPUs (AMD EPYC).", "RPBE single point of a clean slab, with the search for lower states, in the DFT code (80 atoms): 250 s on 16 vCPUs (AMD EPYC).", "RPBE states of a free atom in the DFT code (1 atoms): 11 s on 8 vCPUs (AMD EPYC).", "RPBE points that settle a minimum, and its search for lower states, in the DFT code, 3 runs (81 atoms): 268 to 417 s each on 16 vCPUs (AMD EPYC).", "RPBE points that settle a saddle, and its search for lower states, in the DFT code, 2 runs (81 atoms): 305 to 368 s each on 16 vCPUs (AMD EPYC)."]}